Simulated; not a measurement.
{"formula": "CsAg2MoBr8", "space_group": "P-1", "property": "Bader charges", "method": {"name": "r²SCAN+U+rVV10 (U = 2.7 eV on Mo), with Bader's analysis of the density", "program": "our DFT code", "known_error": "In our tests on over 100 crystals, our DFT code's and VASP's mean charges of an element differed by 0.01 e in the median, and by about 0.3 e at most, in perchlorates, where our DFT code's match a calculation with all the electrons."}, "notes": ["Sites are numbered by element in the order of the structure's list, and are given only where an element's atoms differ by 0.05 e or more.", "A Bader charge is not an oxidation state: in a salt it's usually smaller, and in an alloy it also counts how the atoms share the space.", "Our own script averages the atoms' charges, and gives any maximum of the density on a bond between two like atoms of a non-metal or metalloid to those atoms.", "The remaining notes are on the crystal's structure and ground state.", "r²SCAN+U+rVV10 can choose the wrong magnetic order, or give one to a crystal that really has none."], "caution": "The crystal's structure or ground state is in some doubt; see the notes after the results.", "values": {"mean_charges_e": {"Cs": 0.87, "Ag": 0.66, "Mo": 1.54, "Br": -0.46}, "charges_of_unlike_sites_e": {"Br1": -0.62, "Br2": -0.43, "Br3": -0.43, "Br4": -0.38}, "mean_basin_volumes_Å3": {"Cs": 40.0, "Ag": 19.4, "Mo": 15.0, "Br": 35.7}}, "structure": {"cell": {"a": 6.582, "b": 6.869, "c": 8.974, "alpha": 73.71, "beta": 81.04, "gamma": 88.28}, "sites": [["Cs", "1a", 0, 0, 0], ["Ag", "2i", 0.5715, 0.5063, 0.7821], ["Mo", "1g", 0, 0.5, 0.5], ["Br", "2i", 0.1185, 0.5266, 0.7603], ["Br", "2i", 0.2737, 0.777, 0.338], ["Br", "2i", 0.2729, 0.2214, 0.4747], ["Br", "2i", 0.4887, 0.2318, 0.0555]], "relaxed_in": "r²SCAN+U+rVV10 (U = 2.7 eV on Mo)", "starting_structure": "a calculated one from the Alexandria database"}, "ground_state": {"method": "r²SCAN+U+rVV10", "program": "our DFT code", "energy_above_hull_meV_per_atom": 62, "magnetic_order": "ferromagnetic"}, "notes_on_the_results": {"notes": ["The remaining notes are on the crystal's structure and ground state.", "The crystal's relaxation moved far from the starting structure.", "The gap in r²SCAN+U+rVV10 may be too narrow, but a U on Mo or W can also open a gap in a crystal that is really a metal."]}, "run_times": {"this_property": ["Our DFT code, r²SCAN+U+rVV10 single point with Bader charges (12 atoms, 240 k-points, spin-polarised): 93 s on 16 vCPUs (AMD EPYC)."]}}